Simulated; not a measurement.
{"formula": "La4RhPSe2", "space_group": "P2/m", "property": "plasma frequency and Fermi velocity", "method": {"name": "r²SCAN+rVV10", "program": "The DFT code and BoltzTraP2 26.3.1", "known_error": "In our tests on 28 metals, its plasma frequencies missed the measured ones by 13% in the median and were mostly too high, most of all in the magnets Fe and FeSn, at 1.7 and 2.6 times the measured."}, "notes": ["BoltzTraP2 interpolated the bands from 1921 irreducible k-points. The sums over the Fermi surface are at 300 K, without spin–orbit coupling. The plasma frequency is Drude's, unscreened. All electrons are taken to have one mean free path λ, which isn't calculated. Correlations that make electrons heavier are left out."], "values": {"plasma_frequency_eV": 2.21, "rms_fermi_velocity_1e5_m_per_s": 2.44, "resistivity_times_mean_free_path_1e-16_ohm_m2": 26.8, "lowest_plasma_frequency_eV": 1.41, "highest_plasma_frequency_eV": 2.86, "resistivity_times_mean_free_path_along_best_axis_1e-16_ohm_m2": 16.6, "resistivity_times_mean_free_path_along_worst_axis_1e-16_ohm_m2": 51.6}, "structure": {"cell": {"a": 7.396, "b": 4.223, "c": 7.483, "beta": 107.96}, "sites": [["La", "2m", 0.2476, 0, 0.7727], ["La", "2n", 0.244, 0.5, 0.2337], ["Rh", "1a", 0, 0, 0], ["P", "1e", 0.5, 0.5, 0], ["Se", "1f", 0, 0.5, 0.5], ["Se", "1g", 0.5, 0, 0.5]], "relaxed_in": "r²SCAN+rVV10", "starting_structure": "a calculated one from the Alexandria database"}, "ground_state": {"method": "r²SCAN+rVV10", "program": "dft", "energy_above_hull_meV_per_atom": 81, "magnetic_order": "none"}, "notes_on_the_results": {"notes": ["The plasma frequency is 2.86 eV along b, 2.12 at 7° from [101] and 1.41 at 6° from [10−1], with a root mean square of 2.21. On their own k-mesh, these sums have 0.87 states per eV and atom at the Fermi level.", "The resistivity times λ is 16.6 × 10⁻¹⁶ Ω m² along b, 30.7 at 7° from [101] and 51.6 at 6° from [10−1], with a harmonic mean of 26.8."]}, "run_times": {"this_property": ["r²SCAN+rVV10 single point with band energies, 7 runs (8 atoms, 224 k-points): from 13 s (bands at 100 k-points) to 62 s (bands at 275 k-points) on 16 vCPUs, summing to 3.0 min.", "BoltzTraP2, band interpolation and Boltzmann transport, 4 runs (8 atoms, 3 bands): from 3 s (100 irreducible k-points) to 23 s (1,921 irreducible k-points) on 4 vCPUs (AMD EPYC), summing to 35 s.", "Together these used 51 vCPU-minutes."]}}